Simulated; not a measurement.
{"formula": "CaFeO2I", "space_group": "C2/m", "property": "band gap", "method": {"name": "HSE06, without phonons or spin–orbit coupling, but for the values that name the coupling", "program": "dft", "known_error": "In our tests on 44 magnetic insulators of 3d metals, HSE06 missed the measured gap, mostly an edge of absorption, by 0.7 eV on average, and was usually too wide."}, "notes": ["Whether the gap is direct is judged in the zone of the magnetic cell, which is twice as large as the crystal's primitive cell and folds its bands.", "That is with the moments along c, and is only an estimate, since a magnet's band edges may be other states in the two methods.", "The remaining notes are on the crystal's structure and ground state.", "r²SCAN+U can choose the wrong magnetic order, or give one to a crystal that really has none."], "caution": "The crystal's structure or ground state is in some doubt; see the notes after the results.", "values": {"band_gap_eV": 2.36, "gap_type": "indirect", "least_direct_gap_eV": 2.47, "band_gap_with_spin_orbit_eV": 2.28, "sizes_of_the_largest_moments_within_atomic_spheres_μB": {"Fe": 3.86, "O": 0.11}}, "structure": {"cell": {"a": 9.971, "b": 3.955, "c": 10.973, "beta": 100.94}, "sites": [["Ca", "4i", 0.0919, 0, 0.2239], ["Fe", "4i", 0.3618, 0, 0.0001], ["O", "4i", 0.1769, 0, 0.036], ["O", "4i", 0.4802, 0, 0.8731], ["I", "4i", 0.1712, 0, 0.6522]], "relaxed_in": "r²SCAN+U (U = 2.5 eV on Fe)", "starting_structure": "a calculated one from the Open Quantum Materials Database"}, "ground_state": {"method": "r²SCAN+U", "program": "dft", "energy_above_hull_meV_per_atom": 28, "band_gap_eV": 1.7, "band_gap_with_spin_orbit_eV": 1.62, "magnetic_order": "antiferromagnetic"}, "notes_on_the_results": {"notes": ["The gap with spin–orbit coupling is HSE06's, less the 0.08 eV that the coupling takes from the gap in r²SCAN+U on this structure.", "The remaining notes are on the crystal's structure and ground state.", "The crystal's relaxation moved far from the starting structure."]}, "run_times": {"this_property": ["HSE06 single point with band energies (20 atoms, 18 k-points, bands at 7 k-points, spin-polarised): 57 s on 16 vCPUs (Intel Xeon)."]}}